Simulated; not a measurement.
{"formula": "Al2Ti7O15", "space_group": "P-1", "property": "Bader charges", "method": {"name": "r²SCAN+U (U = 1.4 eV on Ti), with Bader's analysis of the density", "program": "our DFT code", "known_error": "In our tests on over 100 crystals, our DFT code's and VASP's mean charges of an element differed by 0.01 e in the median, and by about 0.3 e at most, in perchlorates, where our DFT code's match a calculation with all the electrons."}, "notes": ["Sites are numbered by element in the order of the structure's list, and are given only where an element's atoms differ by 0.05 e or more.", "A Bader charge is not an oxidation state: in a salt it's usually smaller, and in an alloy it also counts how the atoms share the space.", "Our own script averages the atoms' charges, and gives any maximum of the density on a bond between two like atoms of a non-metal or metalloid to those atoms.", "Electrons between the atoms, as in an electride, count as an atom's unless the density has a maximum there.", "The remaining notes are on the crystal's structure and ground state.", "r²SCAN+U can choose the wrong magnetic order, or give one to a crystal that really has none.", "A U can give moments to a compound with one d electron that really has none, as it does the metal SrVO₃, and VO₂, whose ions really pair.", "With a U, an order of the d orbitals can distort a crystal far more than it really does."], "caution": "The crystal's structure or ground state is in some doubt; see the notes after the results.", "structure": {"cell": {"a": 6.041, "b": 9.134, "c": 9.884, "alpha": 78.93, "beta": 72.22, "gamma": 80.49}, "sites": [["Al", "2i", 0.2163, 0.6856, 0.722], ["Al", "2i", 0.2819, 0.315, 0.2763], ["Ti", "1a", 0, 0, 0], ["Ti", "1d", 0.5, 0, 0], ["Ti", "2i", 0.0799, 0.9806, 0.3512], ["Ti", "2i", 0.1005, 0.3766, 0.6127], ["Ti", "2i", 0.1828, 0.355, 0.9495], ["Ti", "2i", 0.314, 0.6439, 0.046], ["Ti", "2i", 0.4025, 0.6233, 0.3852], ["Ti", "2i", 0.4214, 0.0186, 0.649], ["O", "2i", 0.011, 0.3744, 0.8152], ["O", "2i", 0.0437, 0.2144, 0.3061], ["O", "2i", 0.1034, 0.0143, 0.7876], ["O", "2i", 0.1132, 0.765, 0.3909], ["O", "2i", 0.1358, 0.6014, 0.9078], ["O", "2i", 0.1887, 0.4522, 0.3963], ["O", "2i", 0.2061, 0.1511, 0.992], ["O", "2i", 0.2502, 0.9995, 0.5002], ["O", "2i", 0.2694, 0.8526, 0.011], ["O", "2i", 0.312, 0.5497, 0.6008], ["O", "2i", 0.3453, 0.4005, 0.091], ["O", "2i", 0.3881, 0.2337, 0.6068], ["O", "2i", 0.3969, 0.9861, 0.214], ["O", "2i", 0.4556, 0.7832, 0.6978], ["O", "2i", 0.4846, 0.3745, 0.8184]], "relaxed_in": "r²SCAN+U (U = 1.4 eV on Ti)", "starting_structure": "a measured one from the Crystallography Open Database"}, "values": {"mean_charges_e": {"Al": 2.57, "Ti": 2.22, "O": -1.38}, "charges_of_unlike_sites_e": {"Ti1": 2.41, "Ti2": 2.13, "Ti3": 2.25, "Ti4": 2.16, "Ti5": 2.36, "Ti6": 2.09, "Ti7": 2.16, "Ti8": 2.25, "O1": -1.26, "O2": -1.63, "O3": -1.25, "O4": -1.27, "O5": -1.48, "O6": -1.5, "O7": -1.22, "O8": -1.36, "O9": -1.26, "O10": -1.5, "O11": -1.5, "O12": -1.27, "O13": -1.27, "O14": -1.63, "O15": -1.27}, "mean_basin_volumes_Å3": {"Al": 3.6, "Ti": 7.5, "O": 12.9}}, "ground_state": {"method": "r²SCAN+U", "program": "our DFT code", "energy_above_hull_meV_per_atom": 3, "magnetic_order": "ferrimagnetic", "kind_of_order_is_decided_in_this_method": false}, "notes_on_the_results": {"notes": ["The remaining notes are on the crystal's structure and ground state.", "The crystal's relaxation began in space group C2/m with 24 atoms in the primitive cell, and didn't keep that symmetry.", "The magnetic order is undecided, since the lowest states are too close to rank with confidence.", "Against the structure on which the magnetic orders were first compared, the lowest one's relaxation strains the crystal by up to 1.1% and shifts atoms by up to 0.09 Å.", "The crystal comes out as a metal with its U, which suits insulators: a U favours moments, and an order of charges or orbitals that would open a gap can be missed."]}, "run_times": {"this_property": ["Our DFT code, r²SCAN+U single point with Bader charges (48 atoms, 240 k-points, spin-polarised): 5.4 min on 32 vCPUs (Intel Xeon)."]}}